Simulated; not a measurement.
{"formula": "TmLuS2Br2", "space_group": "Pmm2", "property": "band gap", "method": {"name": "HSE06, without phonons or spin–orbit coupling", "program": "our DFT code", "known_error": "In our tests on six semiconductors with 4f electrons in the core, HSE06's gap was narrower than the measured one, mostly an edge of absorption, by 0.35 eV on average and by up to 0.6."}, "notes": ["Real 4f levels can lie within the gap, and absorb light below it.", "The remaining notes are on the crystal's structure and ground state.", "Tm is calculated as trivalent, with its 4f electrons held in the core, so their moment and levels are left out. Its PAW file is pslibrary's, regenerated with an added f projector that was set by agreement with VASP.", "Tm's empty 4f level may really lie below the conduction band, and narrow the gap."], "structure": {"cell": {"a": 3.947, "b": 5.272, "c": 7.994}, "sites": [["Tm", "1a", 0, 0, 0], ["Lu", "1d", 0.5, 0.5, 0.273], ["S", "1b", 0, 0.5, 0.0464], ["S", "1c", 0.5, 0, 0.2291], ["Br", "1b", 0, 0.5, 0.5122], ["Br", "1c", 0.5, 0, 0.7592]], "relaxed_in": "r²SCAN+rVV10", "starting_structure": "a calculated one from the Open Quantum Materials Database"}, "values": {"band_gap_eV": 3.8, "gap_type": "direct", "valence_top_at": "Γ", "conduction_bottom_at": "Γ", "least_direct_gap_eV": 3.8}, "ground_state": {"method": "r²SCAN+rVV10", "program": "our DFT code", "energy_above_hull_meV_per_atom": 0, "band_gap_eV": 3.16, "magnetic_order_without_4f_moments": "none"}, "run_times": {"this_property": ["Our DFT code, HSE06 single point with band energies (6 atoms, 32 k-points, bands at 2 k-points): 34 s on 16 vCPUs (Intel Xeon)."]}}